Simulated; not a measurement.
{"formula": "Rb3Ba2CeO6", "space_group": "C2/m", "property": "band gap", "method": {"name": "HSE06, without phonons or spin–orbit coupling", "program": "The DFT code, with its own PAW data", "known_error": "We have no test on such magnets, and in our tests on 44 magnetic insulators of 3d metals HSE06 missed the measured gap by 0.7 eV on average."}, "notes": ["The remaining notes are on the crystal's structure and ground state.", "r²SCAN leaves the 4f electron of trivalent Ce at the Fermi level, which can make an insulator a metal. A partly filled 4f shell has several states in r²SCAN, and a calculation can end in one that is up to 0.1 eV per atom above the lowest.", "Without a U, r²SCAN can turn an insulating oxide or halide with moments into a metal.", "r²SCAN can give a metal moments that are too large, or that the real one lacks, and can choose the wrong order."], "caution": "The crystal's structure or ground state is in some doubt; see the notes after the results.", "structure": {"cell": {"a": 6.671, "b": 11.46, "c": 6.887, "beta": 109.35}, "sites": [["Rb", "2a", 0, 0, 0], ["Rb", "4g", 0, 0.3353, 0], ["Ba", "4h", 0, 0.1662, 0.5], ["Ce", "2d", 0, 0.5, 0.5], ["O", "4i", 0.2736, 0, 0.6914], ["O", "8j", 0.2066, 0.3567, 0.6921]], "relaxed_in": "r²SCAN", "starting_structure": "a calculated one from the Alexandria database"}, "values": {"band_gap_eV": 0.56, "gap_type": null, "least_direct_gap_eV": null, "sizes_of_the_largest_moments_within_atomic_spheres_μB": {"O": 0.44}}, "ground_state": {"method": "r²SCAN", "program": "dft", "energy_above_hull_meV_per_atom": 44, "band_gap_eV": 0.0, "magnetic_order": "ferromagnetic", "kind_of_order_is_decided_in_this_method": false}, "notes_on_the_results": {"notes": ["By itself the majority spin has a gap of 4.15 eV, and the minority spin one of 0.56.", "The band edges were sought over the whole zone, but the least direct gap wasn't.", "HSE06's state is the lowest that the DFT code found in a search among other orbitals, spin states and valences, in the ground state's cell and magnetic order.", "It lies 6.0 meV per atom below the state that HSE06 reaches without a search, which over the whole zone has no gap, or one under 0.05 eV.", "Atoms of O whose moments are alike in size in r²SCAN, at about 0.17 μB, have from 0.01 to 0.44 μB in it.", "Its electrons have less symmetry than the structure, which wasn't relaxed in that state.", "A distortion would probably widen the gap.", "The search can miss a lower state, and doesn't try orders of the charges or orbitals that need a larger cell.", "The gap is from a k-mesh of 63 points, and changes by under 1% on one of 160.", "The structure was relaxed as a metal's, since r²SCAN leaves it no gap.", "The remaining notes are on the crystal's structure and ground state.", "The magnetic order is undecided, since the lowest states are too close to rank with confidence.", "The ground state's Fermi level lies about 0.2 eV below a gap of about 2.5 eV, with 1 hole between them for every 12 atoms."]}, "run_times": {"this_property": ["HSE06 single point (12 atoms, 63 k-points, spin-polarised): 3.1 min on 16 vCPUs (Intel Xeon).", "HSE06 search for a lower state of the electrons (12 atoms, 63 k-points, spin-polarised): 52 min on 16 vCPUs (Intel Xeon).", "HSE06 single point with a search for the band edges (12 atoms, 63 k-points, spin-polarised): 4.5 min on 16 vCPUs (Intel Xeon).", "HSE06 single point with a search for the band edges, on a denser k-mesh (12 atoms, 160 k-points, spin-polarised): 8.9 min on 16 vCPUs (Intel Xeon).", "HSE06 single point, repeated for the band edges of the state without a search (12 atoms, 63 k-points, spin-polarised): 2.0 min on 16 vCPUs (Intel Xeon).", "HSE06 single point for the band edges of the state without a search (12 atoms, 63 k-points, spin-polarised): 2.0 min on 16 vCPUs (Intel Xeon).", "Together these used 19 vCPU-hours."]}}